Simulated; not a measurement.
{"material": "P6₃/mmc V₂AlC(10-10) on Pm-3m MgAg(110)", "family": "joints between two conductors", "design": {"substrate": "MgAg", "film": "V2AlC", "fit": 1}, "method": "One abrupt interface between two stoichiometric slabs in vacuum, at 0 K, with the film strained to the substrate. Indices are on the axes of each space group's standard setting. Each crystal was relaxed beforehand in r²SCAN+rVV10 in VASP. The learned potential PET-MAD ranked its faces and endings, and with D3 chose the arrangement, and but for magnetic metals and some other magnets set the film's thinning and inner displacements and each slab's far face, which DFT holds as they are. r²SCAN+rVV10 in our DFT code (PAW, 480 eV, dipole correction) relaxed up to 6 Å on each side of the interface, and the same atoms of each slab alone, for up to three pairs of endings. The values are those of the pair with the highest work of separation less the cost of its two cuts, which is the potential's less what the bare slabs gain in DFT.", "check_against_measurements": {"summary": "The works were compared with published values for 30 pairs. The 6 pairs of solid elements, whose values rest on estimated surface energies, were 0.27 J/m² off (root mean square), but the 24 of a metal on a carbide, nitride or boride, mostly measured as liquid drops and then raised by 28% (the median by which the solid metals' calculated surface energies exceed their liquids' measured surface tensions), were 1.3 J/m² too high on average, and their differences hardly beat predicting none (1.15 against 1.26 J/m²). The work functions of 41 faces, nearly all of elements, were 0.31 eV off, and 0.11 eV too low on average. Works between other compounds, and the distance, are unchecked. About a fifth of the library was added after this comparison: most of its magnets, ordered alloys and semimetals, every crystal of over 24 atoms, and those with Pr, Nd or a noble gas.", "properties": {"work of separation": {"bar": "missed, with an error in a change of 1.18 J/m², against a bar of 0.45 and 1.44 for predicting no change", "least_change_taken_as_resolved": "1.45 J/m²"}, "contact potential": {"bar": "missed, with an error in a change of 0.41 eV, against a bar of 0.30 and 0.82 for predicting no change", "least_change_taken_as_resolved": "0.45 eV"}}}, "warnings": ["Nothing tests how far the two crystals would react in time, or whether this interface could be grown. Other faces, endings or oxygen contents can give very different values."], "caution": "Some of these results are doubtful; see the notes after them.", "substrate": {"formula": "MgAg", "space_group": "Pm-3m", "lattice_lengths_A": [3.286, 3.286, 3.286], "face": "(110)", "cells_in_the_ending": 1, "outer_planes_before_relaxing": "MgAg, MgAg at 2.3 Å", "on_the_relaxed_bare_face": "each element's outermost atom lies at a depth of 0.0 Å for Mg and 0.2 Å for Ag", "bare_work_function_eV": 4.14}, "film": {"formula": "V2AlC", "space_group": "P6_3/mmc", "lattice_lengths_A": [2.88, 2.88, 13.097], "face": "(10-10)", "cells_in_the_ending": 1, "outer_planes_before_relaxing": "Al, V₂ at 0.8 Å, C₂ at 1.7 Å, V₂Al at 2.5 Å", "on_the_relaxed_bare_face": "each element's outermost atom lies at a depth of 0.0 Å for Al, 0.9 Å for V and 1.4 Å for C", "note": "The lattice lengths are the unstrained crystal's, and the bare levels the strained film's.", "bare_work_function_eV": 4.35}, "fit": "2 cells of V₂AlC(10-10) on 5 of MgAg(110), with [1-210] along [1-11], in 76.3 Å² and 130 atoms; the film is strained by +4.7% and −3.4% in the plane and +0.0% along its normal", "values": {"work_of_separation_J_per_m2": 1.7, "shortest_distance_across_A": 2.31, "contact_potential_eV": 0.21}, "standard_errors": {}, "definitions": {"work_of_separation_J_per_m2": "The energy to part the interface into two relaxed slabs, with the film still strained.", "shortest_distance_across_A": "The shortest distance between an atom of the substrate and one of the film.", "contact_potential_eV": "The film's work function less the substrate's, on the bare faces that join."}, "search": ["the learned potential PET-MAD, with D3's dispersion, relaxed 32 placings, and has a work of separation of 2.00 J/m² for this one", "MgAg ends, before relaxing and in one cell of its face, in MgAg, MgAg at 2.3 Å", "V₂AlC ends, before relaxing and in one cell of its face, in Al, V₂ at 0.8 Å, C₂ at 1.7 Å, V₂Al at 2.5 Å"], "other_endings": [], "bonding": "shortest distance across 2.31 Å (C–Mg, the film's atom first); contacts within 1.17 times their covalent radii and 0.7 Å of both atoms' shortest: C–Mg 2.6 per nm² at 2.31–2.40 Å, C–Ag 2.6 per nm² at 2.39–2.40 Å, Al–Ag 2.6 per nm² at 2.56–2.58 Å, V–Ag 9.2 per nm² at 2.70–3.28 Å, Al–Mg 3.9 per nm² at 2.71–3.03 Å, V–Mg 13.1 per nm² at 2.76–3.31 Å", "structure": {"cell_A": [[3.286, 4.647, 0.0], [-9.857, 9.294, 0.0], [0.0, 0.0, 38.4]], "symbols": "Mg Ag Mg Ag Mg Ag Mg Ag Mg Ag Mg Ag Mg Ag Mg Ag Mg Ag Mg Ag Mg Ag Mg Ag Mg Ag Mg Ag Mg Ag Mg Ag Mg Ag Mg Ag Mg Ag Mg Ag Mg Ag Mg Ag Mg Ag Mg Ag Mg Ag Al V V C C V V Al V V Al C C V V Al V V Al C C V V Al V V Al C C V V Al V V Al C C V V Al Al V V C C V V Al V V Al C C V V Al V V Al C C V V Al V V Al C C V V Al V V Al C C V V Al", "substrate_atoms": 50, "positions_from_the_learned_potential_A": [[-6.57, 9.3, 7.44], [-4.93, 11.62, 7.66], [-6.57, 11.61, 9.87], [-4.93, 9.29, 9.8], [-6.57, 9.29, 12.14], [-4.93, 11.62, 12.14], [-6.46, 11.6, 14.34], [-5.01, 9.17, 14.46], [-6.33, 9.28, 17.27], [-4.53, 11.48, 17.31], [-3.28, 4.65, 7.44], [-1.64, 6.97, 7.66], [-3.29, 6.97, 9.87], [-1.64, 4.65, 9.8], [-3.29, 4.65, 12.14], [-1.64, 6.97, 12.14], [-3.55, 6.64, 14.79], [-1.67, 4.63, 14.28], [-3.52, 4.5, 17.41], [-2.02, 6.9, 17.39], [-3.28, 9.3, 7.44], [-4.93, 6.97, 7.66], [-6.57, 6.97, 9.87], [-1.64, 9.29, 9.8], [-3.29, 9.29, 12.14], [-4.93, 6.97, 12.14], [-6.65, 6.93, 14.67], [-2.64, 9.23, 15.93], [-3.3, 9.18, 18.61], [-4.91, 6.91, 17.34], [-9.86, 9.3, 7.44], [-8.21, 11.62, 7.66], [0.0, 2.32, 9.87], [-8.21, 9.29, 9.8], [0.0, 0.0, 12.14], [1.64, 2.32, 12.14], [0.05, 2.34, 14.37], [-8.08, 9.34, 14.31], [-6.33, 13.63, 16.43], [-8.03, 11.34, 16.46], [0.0, 4.65, 7.44], [-1.64, 2.32, 7.66], [0.0, 6.97, 9.87], [1.64, 4.65, 9.8], [-0.0, 4.65, 12.14], [-1.64, 2.32, 12.14], [-0.48, 7.37, 14.57], [1.61, 4.75, 14.41], [-0.22, 4.96, 16.45], [-1.77, 2.56, 16.41], [-4.08, 8.03, 30.96], [-6.76, 8.02, 30.14], [-3.04, 5.7, 30.14], [-2.82, 3.85, 29.63], [-6.98, 9.87, 29.63], [-8.64, 9.26, 28.7], [0.48, 6.79, 28.69], [-4.9, 6.87, 28.63], [-5.97, 9.17, 27.87], [-2.2, 6.88, 27.87], [0.02, 2.22, 27.91], [-0.39, 7.4, 27.05], [-7.79, 8.65, 27.05], [-7.91, 10.42, 26.21], [-1.9, 3.31, 26.21], [-4.08, 8.03, 26.22], [-6.83, 7.99, 25.42], [-2.99, 5.74, 25.42], [-0.8, 1.06, 25.39], [-2.86, 3.96, 24.58], [-6.96, 9.77, 24.58], [-8.73, 9.22, 23.74], [0.56, 6.82, 23.75], [-4.9, 6.87, 23.76], [-5.99, 9.13, 22.95], [-2.18, 6.92, 22.95], [0.03, 2.22, 22.98], [-0.43, 7.47, 22.11], [-7.73, 8.57, 22.09], [-6.28, 12.71, 21.33], [-0.25, 5.66, 21.34], [-5.71, 5.71, 21.25], [-6.83, 7.97, 20.4], [-2.97, 5.77, 20.41], [-0.8, 1.08, 20.62], [-2.9, 3.99, 19.55], [-6.9, 9.74, 19.53], [-8.75, 9.28, 19.02], [0.57, 6.78, 18.98], [0.01, 2.22, 18.29], [-5.72, 5.7, 30.96], [-5.12, 10.35, 30.14], [-1.4, 8.03, 30.14], [-1.18, 6.18, 29.63], [-5.33, 12.2, 29.63], [-7.0, 11.59, 28.7], [-1.17, 4.46, 28.69], [-3.26, 9.19, 28.63], [-4.33, 11.49, 27.87], [-3.84, 4.56, 27.87], [1.67, 4.54, 27.91], [-2.03, 5.08, 27.05], [-6.14, 10.97, 27.05], [-6.27, 12.75, 26.21], [-0.26, 5.63, 26.21], [-5.72, 5.71, 26.22], [-5.18, 10.32, 25.42], [-1.35, 8.06, 25.42], [0.85, 3.38, 25.39], [-1.21, 6.28, 24.58], [-5.32, 12.09, 24.58], [-7.09, 11.55, 23.74], [-1.09, 4.5, 23.74], [-3.26, 9.19, 23.75], [-4.34, 11.45, 22.95], [-3.83, 4.6, 22.95], [1.67, 4.54, 22.98], [-2.08, 5.16, 22.1], [-6.1, 10.9, 22.11], [-7.91, 10.37, 21.3], [-1.91, 3.36, 21.31], [-4.09, 8.03, 21.26], [-5.22, 10.31, 20.43], [-1.3, 8.07, 20.44], [0.85, 3.36, 20.62], [-1.24, 6.31, 19.58], [-5.27, 12.07, 19.57], [-7.08, 11.6, 18.98], [-1.06, 4.46, 19.03], [1.66, 4.53, 18.39]], "relaxed_positions_A": [[-6.57, 9.3, 7.44], [-4.93, 11.62, 7.66], [-6.57, 11.61, 9.87], [-4.93, 9.29, 9.8], [-6.57, 9.29, 12.14], [-4.93, 11.62, 12.14], [-6.49, 11.61, 14.33], [-5.01, 9.17, 14.48], [-6.32, 9.29, 17.29], [-4.53, 11.51, 17.4], [-3.28, 4.65, 7.44], [-1.64, 6.97, 7.66], [-3.29, 6.97, 9.87], [-1.64, 4.65, 9.8], [-3.29, 4.65, 12.14], [-1.64, 6.97, 12.14], [-3.54, 6.62, 14.74], [-1.66, 4.61, 14.29], [-3.51, 4.51, 17.42], [-2.02, 6.9, 17.43], [-3.28, 9.3, 7.44], [-4.93, 6.97, 7.66], [-6.57, 6.97, 9.87], [-1.64, 9.29, 9.8], [-3.29, 9.29, 12.14], [-4.93, 6.97, 12.14], [-6.68, 6.93, 14.69], [-2.55, 9.16, 15.8], [-3.31, 9.17, 18.56], [-4.94, 6.91, 17.21], [-9.86, 9.3, 7.44], [-8.21, 11.62, 7.66], [0.0, 2.32, 9.87], [-8.21, 9.29, 9.8], [0.0, 0.0, 12.14], [1.64, 2.32, 12.14], [0.07, 2.37, 14.39], [-8.09, 9.33, 14.33], [-6.34, 13.58, 16.45], [-8.04, 11.28, 16.49], [0.0, 4.65, 7.44], [-1.64, 2.32, 7.66], [0.0, 6.97, 9.87], [1.64, 4.65, 9.8], [0.0, 4.65, 12.14], [-1.64, 2.32, 12.14], [-0.45, 7.35, 14.56], [1.62, 4.81, 14.42], [-0.2, 4.98, 16.46], [-1.75, 2.58, 16.44], [-4.07, 8.03, 31.04], [-6.75, 8.03, 30.21], [-3.03, 5.71, 30.22], [-2.81, 3.86, 29.71], [-6.97, 9.88, 29.71], [-8.63, 9.27, 28.78], [0.49, 6.79, 28.77], [-4.89, 6.87, 28.71], [-5.96, 9.17, 27.94], [-2.19, 6.88, 27.95], [0.03, 2.22, 27.99], [-0.38, 7.41, 27.12], [-7.78, 8.65, 27.12], [-7.91, 10.43, 26.29], [-1.89, 3.31, 26.29], [-4.07, 8.03, 26.3], [-6.82, 8.0, 25.5], [-2.98, 5.74, 25.5], [-0.79, 1.06, 25.46], [-2.85, 3.96, 24.66], [-6.95, 9.77, 24.66], [-8.73, 9.23, 23.81], [0.57, 6.83, 23.82], [-4.9, 6.87, 23.82], [-5.99, 9.14, 23.0], [-2.17, 6.92, 23.01], [0.03, 2.22, 23.02], [-0.4, 7.46, 22.17], [-7.74, 8.59, 22.16], [-6.28, 12.72, 21.39], [-0.24, 5.66, 21.39], [-5.71, 5.71, 21.25], [-6.85, 8.0, 20.45], [-2.95, 5.75, 20.47], [-0.8, 1.08, 20.66], [-2.9, 3.99, 19.58], [-6.9, 9.75, 19.57], [-8.75, 9.29, 19.05], [0.57, 6.78, 18.99], [0.01, 2.22, 18.29], [-5.71, 5.71, 31.04], [-5.11, 10.35, 30.21], [-1.39, 8.03, 30.22], [-1.17, 6.18, 29.71], [-5.32, 12.2, 29.71], [-6.99, 11.59, 28.78], [-1.16, 4.47, 28.77], [-3.25, 9.19, 28.71], [-4.32, 11.5, 27.94], [-3.83, 4.56, 27.95], [1.68, 4.54, 27.99], [-2.02, 5.08, 27.12], [-6.13, 10.98, 27.12], [-6.26, 12.75, 26.29], [-0.25, 5.63, 26.29], [-5.71, 5.71, 26.3], [-5.18, 10.32, 25.5], [-1.34, 8.06, 25.5], [0.85, 3.39, 25.46], [-1.21, 6.29, 24.66], [-5.31, 12.1, 24.66], [-7.09, 11.56, 23.82], [-1.08, 4.5, 23.81], [-3.26, 9.19, 23.81], [-4.35, 11.46, 23.0], [-3.82, 4.6, 23.0], [1.67, 4.54, 23.03], [-2.06, 5.15, 22.16], [-6.11, 10.92, 22.17], [-7.9, 10.38, 21.37], [-1.9, 3.36, 21.37], [-4.09, 8.02, 21.26], [-5.23, 10.34, 20.47], [-1.29, 8.05, 20.48], [0.84, 3.36, 20.65], [-1.24, 6.3, 19.6], [-5.28, 12.09, 19.6], [-7.08, 11.6, 19.0], [-1.06, 4.46, 19.03], [1.66, 4.53, 18.4]], "largest_force_eV_per_A": 0.035}, "notes_on_the_results": {"warnings": ["The joined cell has rearranged, moving an atom of Mg in MgAg by 1.8 Å, and another search could end elsewhere.", "In the joined cell, through much of the slab of MgAg, some distances between neighbours have changed by about 0.4 Å beyond any strain, so it may no longer have the structure that is named."]}, "run_times": ["structure search with the learned potential PET-MAD and D3 (130 atoms): 135 s on 16 vCPUs (Intel Xeon).", "r²SCAN+rVV10 relaxation of a slab in our DFT code, 3 runs (50 to 130 atoms): 52 to 508 s each on 16 vCPUs (AMD EPYC, Intel Xeon).", "r²SCAN+rVV10 single point of a slab in our DFT code, 3 runs (50 to 130 atoms): 53 to 377 s each on 16 vCPUs (AMD EPYC, Intel Xeon)."]}